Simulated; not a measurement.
{"formula": "PtAgAu2", "space_group": "Cm", "property": "orbital make-up of the electronic states", "method": {"name": "r²SCAN, with Löwdin's projections of the states", "program": "our DFT code", "known_error": "In our tests on 61 crystals, our DFT code and VASP agreed within 0.05 eV on a centre and 1 point on a share nine times in ten, but another choice of orbitals often changes a share by 10 to 60% of itself, and typically moves a centre by 0.1 eV, or by 0.3 for an early metal's d and 0.7 for a metal's p."}, "notes": ["Our DFT code projects the states on free atoms' orbitals, made orthogonal by Löwdin's method, and our own script averages over energy, so counts and shares are approximate.", "A shell's centre is the mean energy of the middle 80% of its filled states, over all its element's atoms, and its marks are the means around their 10% and 90% points. Its count includes its share of the bonds, so a formally empty shell has one too.", "Energies are from the Fermi level, and states are counted down to −12 eV. A shell may have gaps between its marks, so its centre is a mean and needn't be a level. Weight in a distant band can pull a mark far out, and the centre too.", "Densities of states are of both spins, and are converged to about 5%, except beside narrow peaks and in dips. Those at the Fermi level are averaged over about 0.1 eV, so beside a steep edge they take in its tail.", "These states are calculated without spin–orbit coupling, which would split Au 5d and Pt 5d."], "caution": "Some of these results are doubtful; see the notes after them.", "structure": {"cell": {"a": 9.598, "b": 2.871, "c": 4.946, "beta": 100.06}, "sites": [["Pt", "2a", 0, 0, 0], ["Ag", "2a", 0.2517, 0, 0.7472], ["Au", "2a", 0.4984, 0, 0.4999], ["Au", "2a", 0.746, 0, 0.2399]], "relaxed_in": "r²SCAN", "starting_structure": "a calculated one from the Alexandria database"}, "values": {"filled_shells": {"Pt 5d": {"electrons_per_atom": 9.2, "centre_eV": -2.48, "lower_mark_eV": -5.4, "upper_mark_eV": -0.8}, "Ag 4d": {"electrons_per_atom": 9.9, "centre_eV": -4.54, "lower_mark_eV": -6.2, "upper_mark_eV": -2.6}, "Au 5d": {"electrons_per_atom": 9.7, "centre_eV": -4.32, "lower_mark_eV": -6.2, "upper_mark_eV": -2.0}}, "states_at_the_fermi_level_per_eV_per_atom": 0.34, "mean_states_per_eV_per_atom_in_ranges_from_the_fermi_level": {"−1.5 to 0 eV": 0.85, "−0.3 to 0 eV": 0.37, "0 to 0.3 eV": 0.35, "0 to 1.5 eV": 0.29}, "shares_at_the_fermi_level_percent": {"Pt 5d": 36, "Au 5d": 17, "Ag 4d": 3, "the rest": 43}, "states_at_the_fermi_level_per_eV_per_atom_of_its_element": {"Pt 5d": 0.5, "Ag 4d": 0.047, "Au 5d": 0.12}}, "ground_state": {"method": "r²SCAN", "program": "our DFT code", "energy_above_hull_meV_per_atom": 24, "magnetic_order": "none"}, "notes_on_the_results": {"notes": ["Within 1.5 eV of the Fermi level the density of states, per eV and atom and averaged over about 0.1 eV, is highest (1.57) at −1.40 eV. Within 1.5 eV of the Fermi level it is lowest (0.25) at +0.85 eV.", "The rest of the states lies in shells that aren't named, such as most elements' outer s, or in no orbital, as between the atoms. At the Fermi level it is so large that the named shells are a poor description. Most metals' empty p shells aren't projected on, so their neighbours' counts and shares take in part of that weight."]}, "run_times": {"this_property": ["Our DFT code, r²SCAN single point with density of states (4 atoms, 1,183 k-points, 8,064-point k-mesh for the density of states): 60 s on 16 vCPUs (Intel Xeon)."]}}